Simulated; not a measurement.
{"material": "monolayer MoSi₂N₄ on Ta₂Se", "family": "contacts to monolayer semiconductors", "design": {"channel": "MoSi2N4", "contact": "Ta2Se", "face": null}, "system": "monolayer MoSi₂N₄ on Ta₂Se", "channel": "MoSi₂N₄", "contact": "Ta₂Se", "contact_structure": "tetragonal", "contact_face": "(001)", "method": "One unstrained sheet on a slab of the contact, relaxed in r²SCAN+rVV10 by our DFT code, with 0.1 eV of Gaussian smearing, from a structure that the learned potential PET-MAD had chosen and relaxed. The free sheet's HSE06 band edges, with spin–orbit shifts from r²SCAN in VASP, are placed by the electrostatic potential at the sheet's innermost atoms. The values are the cells' weighted mean.", "check_against_measurements": {"summary": "Against published spectra of 18 monolayers on clean conductors (such as those of Bruix et al.), hole barriers were 0.20 eV off (root mean square, and 0.64 at worst), and the change from one channel to another 0.13 eV off, while three monolayer transistors' electron barriers (Xing et al. and Liu et al.) were 0.16 to 0.63 eV under the calculated ones. The change from one contact to another is much less sure: in those spectra it was 0.23 eV off, no better than predicting no change (0.20), and in devices, mostly of thicker flakes that were calculated as one sheet, it was 0.34 eV off against 0.42, a gain that rests on one laboratory's series, with only 5 of 14 large calculated changes measured at half their size or more. One more measured contact gave no result, as its relaxation didn't settle. A later comparison, with one spectrum each of MoSSe, WSSe, PtTe₂, phosphorene, arsenene and PbI₂ (such as that of Sakano et al.), was worse: their hole barriers were 0.38 eV off (0.73 for phosphorene), and a change of channel 0.41 eV, against 0.73 for predicting none. Beyond those, only the dichalcogenides of Mo and W, PtSe₂, InSe and GaSe were compared. The other properties, the metallic compounds and most of the other contacts weren't.", "properties": {"electron barrier": {"bar": "missed, with an error of 0.23 eV in a change of contact in spectra, against 0.20 for predicting no change, though it met the bar in devices and, over all the spectra, for a change of channel", "least_change_taken_as_resolved": "0.45 eV"}, "hole barrier": {"bar": "missed, with an error of 0.23 eV in a change of contact in spectra, against 0.20 for predicting no change, though it met the bar in devices and, over all the spectra, for a change of channel", "least_change_taken_as_resolved": "0.45 eV"}}, "failed": {"a barrier's change between two contacts, against spectra": "an error in a change of 0.23 eV, against a bar of 0.40 and 0.20 for predicting no change, though it beat that against devices"}}, "limits": "This is an ideal, clean and static contact to an undoped sheet, unlike a metal that is evaporated straight onto one. The free sheet's edges are moved rigidly, which leaves out the contact's screening of the gap and the mixing of their states. Barriers read from transistors can be far lower. Only pure Fe, Co and Ni have spin, and no charge density wave is looked for, though a contact's free top layer can relax into one. The sheet can shift one thin slab's work function by up to about 0.3 eV.", "definitions": "The electron barrier is the sheet's conduction edge less the Fermi level, and the hole barrier the Fermi level less its valence edge. The spacing is between the two facing planes of atoms. The work of separation parts the two without letting either relax.", "free_sheet": {"structure": "MoSi₂N₄ type (α₁)", "lattice_A": [2.889, 2.889], "ionisation_energy_eV": 5.873, "electron_affinity_eV": 3.496}, "values": {"electron_barrier_eV": 0.254, "hole_barrier_eV": 2.123, "work_function_of_slab_underside_eV": 3.816, "vacuum_level_change_on_adding_sheet_eV": -0.072, "rigid_work_of_separation_J_per_m2": 0.346, "spacing_between_outer_planes_A": 3.275}, "cells": [{"contact_thickness": "1 layer", "contact_strains": [0.0382, -0.045], "area_A2": 101.21, "weight": 1, "values": {"electron_barrier_eV": 0.254, "hole_barrier_eV": 2.123, "work_function_of_slab_underside_eV": 3.816, "vacuum_level_change_on_adding_sheet_eV": -0.072, "rigid_work_of_separation_J_per_m2": 0.346, "spacing_between_outer_planes_A": 3.275}, "largest_force_eV_per_A": 0.016, "structure_from_learned_potential": {"cell_A": [[-8.668, -5.004, 0.0], [2.889, -10.009, 0.0], [0.0, 0.0, 31.498]], "symbols": ["Mo", "N", "Si", "N", "N", "Si", "N", "Mo", "N", "Si", "N", "N", "Si", "N", "Mo", "N", "Si", "N", "N", "Si", "N", "Mo", "N", "Si", "N", "N", "Si", "N", "Mo", "N", "Si", "N", "N", "Si", "N", "Mo", "N", "Si", "N", "N", "Si", "N", "Mo", "N", "Si", "N", "N", "Si", "N", "Mo", "N", "Si", "N", "N", "Si", "N", "Mo", "N", "Si", "N", "N", "Si", "N", "Mo", "N", "Si", "N", "N", "Si", "N", "Mo", "N", "Si", "N", "N", "Si", "N", "Mo", "N", "Si", "N", "N", "Si", "N", "Mo", "N", "Si", "N", "N", "Si", "N", "Mo", "N", "Si", "N", "N", "Si", "N", "Se", "Se", "Se", "Se", "Se", "Se", "Se", "Se", "Se", "Ta", "Ta", "Ta", "Ta", "Ta", "Ta", "Ta", "Ta", "Ta", "Ta", "Ta", "Ta", "Ta", "Ta", "Ta", "Ta", "Ta", "Ta", "Ta", "Ta", "Ta", "Ta", "Ta", "Ta", "Ta", "Ta", "Ta", "Ta", "Ta", "Ta", "Ta", "Ta", "Ta", "Ta", "Ta", "Ta", "Se", "Se", "Se", "Se", "Se", "Se", "Se", "Se", "Se"], "positions_A": [[-8.75, -25.718, 20.999], [-8.75, -24.05, 22.258], [-8.749, -24.05, 23.993], [-7.304, -24.883, 24.498], [-8.749, -24.049, 19.736], [-8.747, -24.049, 18.008], [-7.302, -24.885, 17.5], [-10.194, -23.216, 20.997], [-10.195, -21.548, 22.258], [-10.194, -21.548, 23.992], [-8.749, -22.381, 24.498], [-10.194, -21.547, 19.734], [-10.191, -21.547, 18.005], [-8.746, -22.381, 17.499], [-11.638, -20.714, 20.996], [-11.64, -19.045, 22.258], [-11.639, -19.046, 23.992], [-10.194, -19.879, 24.498], [-11.639, -19.044, 19.734], [-11.637, -19.044, 18.006], [-10.192, -19.877, 17.498], [-7.304, -23.217, 20.999], [-7.305, -21.547, 22.259], [-7.304, -21.548, 23.993], [-5.859, -22.382, 24.497], [-7.305, -21.548, 19.738], [-7.304, -21.549, 18.014], [-5.862, -22.382, 17.497], [-8.749, -20.715, 21.0], [-8.75, -19.045, 22.259], [-8.749, -19.046, 23.994], [-7.304, -19.879, 24.498], [-8.751, -19.045, 19.74], [-8.749, -19.046, 18.016], [-7.306, -19.881, 17.504], [-10.194, -18.212, 21.0], [-10.195, -16.543, 22.259], [-10.194, -16.544, 23.994], [-8.748, -17.377, 24.498], [-10.194, -16.542, 19.739], [-10.192, -16.543, 18.014], [-8.749, -17.379, 17.505], [-4.414, -23.216, 20.996], [-4.416, -21.547, 22.256], [-4.415, -21.548, 23.991], [-2.97, -22.382, 24.496], [-4.415, -21.545, 19.729], [-4.414, -21.546, 18.0], [-2.969, -22.381, 17.489], [-5.858, -20.714, 20.997], [-5.86, -19.045, 22.257], [-5.86, -19.046, 23.992], [-4.415, -19.88, 24.496], [-5.859, -19.043, 19.731], [-5.858, -19.044, 18.003], [-4.414, -19.878, 17.485], [-7.303, -18.212, 20.998], [-7.304, -16.543, 22.258], [-7.304, -16.544, 23.992], [-5.859, -17.377, 24.497], [-7.303, -16.542, 19.733], [-7.302, -16.543, 18.007], [-5.859, -17.376, 17.487], [-8.748, -15.71, 20.999], [-8.749, -14.041, 22.258], [-8.749, -14.041, 23.993], [-7.304, -14.875, 24.497], [-8.749, -14.041, 19.735], [-8.747, -14.041, 18.009], [-7.305, -14.875, 17.492], [-2.971, -20.714, 20.996], [-2.972, -19.045, 22.256], [-2.971, -19.046, 23.991], [-1.526, -19.879, 24.497], [-2.973, -19.045, 19.732], [-2.97, -19.044, 18.005], [-1.524, -19.877, 17.499], [-4.415, -18.212, 20.996], [-4.416, -16.542, 22.256], [-4.416, -16.544, 23.991], [-2.97, -17.377, 24.496], [-4.417, -16.542, 19.731], [-4.414, -16.542, 18.003], [-2.968, -17.376, 17.495], [-5.859, -15.709, 20.996], [-5.86, -14.04, 22.256], [-5.86, -14.041, 23.991], [-4.415, -14.875, 24.496], [-5.86, -14.039, 19.73], [-5.858, -14.04, 18.002], [-4.412, -14.874, 17.492], [-4.416, -13.208, 20.996], [-4.417, -11.538, 22.257], [-4.416, -11.539, 23.992], [-2.97, -12.373, 24.497], [-4.417, -11.538, 19.734], [-4.415, -11.537, 18.007], [-2.969, -12.369, 17.501], [-0.002, 0.004, 14.28], [-2.889, -1.663, 14.271], [-0.957, -4.444, 14.272], [0.965, -7.224, 14.275], [-5.778, -3.336, 14.265], [-3.855, -6.115, 14.271], [-1.928, -8.893, 14.273], [-6.743, -7.782, 14.274], [-4.817, -10.565, 14.267], [-5.3, -12.79, 13.021], [0.476, -9.446, 13.025], [-0.487, -2.218, 13.024], [1.442, -5.002, 13.022], [-2.412, -11.118, 13.021], [-3.37, -3.889, 13.023], [-1.448, -6.667, 13.026], [-6.267, -5.561, 13.021], [-4.342, -8.34, 13.023], [-0.001, 0.0, 11.402], [-2.889, -1.667, 11.403], [-0.962, -4.448, 11.402], [0.964, -7.228, 11.402], [-5.778, -3.338, 11.4], [-3.852, -6.117, 11.402], [-1.927, -8.895, 11.403], [-6.744, -7.785, 11.402], [-4.816, -10.567, 11.401], [-5.297, -12.789, 9.853], [0.482, -9.453, 9.853], [-0.482, -2.224, 9.853], [1.445, -5.004, 9.853], [-2.408, -11.121, 9.853], [-3.371, -3.892, 9.853], [-1.445, -6.672, 9.853], [-6.26, -5.56, 9.853], [-4.334, -8.341, 9.853], [0.0, 0.0, 8.24], [-2.889, -1.668, 8.24], [-0.963, -4.448, 8.24], [0.963, -7.229, 8.24], [-5.779, -3.336, 8.24], [-3.852, -6.116, 8.24], [-1.926, -8.897, 8.24], [-6.742, -7.785, 8.24], [-4.816, -10.565, 8.24], [-5.297, -12.789, 7.0], [0.482, -9.453, 7.0], [-0.482, -2.224, 7.0], [1.445, -5.004, 7.0], [-2.408, -11.121, 7.0], [-3.371, -3.892, 7.0], [-1.445, -6.672, 7.0], [-6.26, -5.56, 7.0], [-4.334, -8.341, 7.0]]}, "structure_after_dft": {"cell_A": [[-8.668, -5.004, 0.0], [2.889, -10.009, 0.0], [0.0, 0.0, 31.498]], "symbols": ["Mo", "N", "Si", "N", "N", "Si", "N", "Mo", "N", "Si", "N", "N", "Si", "N", "Mo", "N", "Si", "N", "N", "Si", "N", "Mo", "N", "Si", "N", "N", "Si", "N", "Mo", "N", "Si", "N", "N", "Si", "N", "Mo", "N", "Si", "N", "N", "Si", "N", "Mo", "N", "Si", "N", "N", "Si", "N", "Mo", "N", "Si", "N", "N", "Si", "N", "Mo", "N", "Si", "N", "N", "Si", "N", "Mo", "N", "Si", "N", "N", "Si", "N", "Mo", "N", "Si", "N", "N", "Si", "N", "Mo", "N", "Si", "N", "N", "Si", "N", "Mo", "N", "Si", "N", "N", "Si", "N", "Mo", "N", "Si", "N", "N", "Si", "N", "Se", "Se", "Se", "Se", "Se", "Se", "Se", "Se", "Se", "Ta", "Ta", "Ta", "Ta", "Ta", "Ta", "Ta", "Ta", "Ta", "Ta", "Ta", "Ta", "Ta", "Ta", "Ta", "Ta", "Ta", "Ta", "Ta", "Ta", "Ta", "Ta", "Ta", "Ta", "Ta", "Ta", "Ta", "Ta", "Ta", "Ta", "Ta", "Ta", "Ta", "Ta", "Ta", "Ta", "Se", "Se", "Se", "Se", "Se", "Se", "Se", "Se", "Se"], "positions_A": [[-8.759, -25.728, 21.011], [-8.759, -24.06, 22.255], [-8.759, -24.06, 23.989], [-7.314, -24.894, 24.485], [-8.757, -24.06, 19.767], [-8.757, -24.06, 18.033], [-7.313, -24.897, 17.541], [-10.203, -23.226, 21.009], [-10.204, -21.558, 22.254], [-10.204, -21.558, 23.989], [-8.759, -22.392, 24.485], [-10.202, -21.557, 19.765], [-10.202, -21.557, 18.031], [-8.758, -22.392, 17.538], [-11.648, -20.724, 21.008], [-11.649, -19.056, 22.254], [-11.648, -19.056, 23.989], [-10.204, -19.89, 24.485], [-11.648, -19.055, 19.765], [-11.647, -19.054, 18.03], [-10.203, -19.888, 17.538], [-7.313, -23.226, 21.011], [-7.313, -21.558, 22.255], [-7.314, -21.558, 23.989], [-5.869, -22.392, 24.485], [-7.315, -21.559, 19.767], [-7.315, -21.559, 18.034], [-5.872, -22.392, 17.538], [-8.758, -20.724, 21.011], [-8.758, -19.056, 22.255], [-8.759, -19.056, 23.99], [-7.314, -19.89, 24.485], [-8.76, -19.056, 19.769], [-8.759, -19.057, 18.036], [-7.316, -19.891, 17.544], [-10.204, -18.222, 21.011], [-10.203, -16.553, 22.255], [-10.204, -16.554, 23.99], [-8.759, -17.388, 24.485], [-10.203, -16.554, 19.769], [-10.203, -16.554, 18.036], [-8.759, -17.39, 17.545], [-4.424, -23.226, 21.007], [-4.425, -21.558, 22.252], [-4.425, -21.558, 23.987], [-2.981, -22.392, 24.484], [-4.424, -21.557, 19.761], [-4.424, -21.557, 18.026], [-2.978, -22.391, 17.529], [-5.869, -20.724, 21.008], [-5.869, -19.056, 22.253], [-5.87, -19.056, 23.988], [-4.425, -19.89, 24.484], [-5.868, -19.054, 19.762], [-5.869, -19.055, 18.027], [-4.424, -19.889, 17.527], [-7.314, -18.221, 21.009], [-7.313, -16.554, 22.253], [-7.314, -16.554, 23.988], [-5.87, -17.388, 24.484], [-7.313, -16.553, 19.764], [-7.313, -16.553, 18.029], [-5.869, -17.387, 17.528], [-8.758, -15.719, 21.01], [-8.758, -14.051, 22.254], [-8.759, -14.052, 23.989], [-7.314, -14.886, 24.484], [-8.758, -14.052, 19.765], [-8.758, -14.052, 18.031], [-7.315, -14.885, 17.532], [-2.981, -20.724, 21.008], [-2.981, -19.056, 22.253], [-2.981, -19.056, 23.988], [-1.536, -19.89, 24.484], [-2.981, -19.055, 19.764], [-2.98, -19.054, 18.03], [-1.534, -19.887, 17.542], [-4.425, -18.221, 21.008], [-4.425, -16.553, 22.252], [-4.425, -16.554, 23.987], [-2.981, -17.388, 24.484], [-4.425, -16.553, 19.762], [-4.424, -16.552, 18.028], [-2.978, -17.386, 17.539], [-5.869, -15.719, 21.008], [-5.87, -14.051, 22.252], [-5.87, -14.052, 23.987], [-4.425, -14.886, 24.484], [-5.869, -14.05, 19.761], [-5.869, -14.05, 18.026], [-4.422, -14.884, 17.533], [-4.425, -13.217, 21.008], [-4.426, -11.549, 22.254], [-4.425, -11.549, 23.988], [-2.981, -12.383, 24.485], [-4.425, -11.548, 19.765], [-4.425, -11.547, 18.031], [-2.98, -12.38, 17.541], [-0.0, -0.0, 14.263], [-2.896, -1.661, 14.26], [-0.964, -4.444, 14.258], [0.964, -7.227, 14.26], [-5.773, -3.343, 14.264], [-3.852, -6.118, 14.269], [-1.932, -8.892, 14.267], [-6.742, -7.787, 14.26], [-4.813, -10.571, 14.259], [-5.294, -12.793, 13.008], [0.479, -9.449, 13.009], [-0.484, -2.221, 13.006], [1.445, -5.005, 13.007], [-2.41, -11.121, 13.014], [-3.37, -3.893, 13.014], [-1.446, -6.67, 13.012], [-6.26, -5.563, 13.011], [-4.335, -8.342, 13.014], [-0.0, 0.0, 11.392], [-2.89, -1.668, 11.393], [-0.962, -4.448, 11.392], [0.964, -7.229, 11.392], [-5.777, -3.337, 11.394], [-3.853, -6.116, 11.394], [-1.927, -8.896, 11.394], [-6.742, -7.784, 11.393], [-4.816, -10.565, 11.393], [-5.297, -12.789, 9.851], [0.482, -9.453, 9.851], [-0.482, -2.224, 9.851], [1.445, -5.004, 9.851], [-2.408, -11.121, 9.851], [-3.371, -3.892, 9.851], [-1.445, -6.672, 9.851], [-6.26, -5.56, 9.851], [-4.334, -8.341, 9.851], [0.0, 0.0, 8.235], [-2.889, -1.668, 8.235], [-0.963, -4.448, 8.235], [0.963, -7.229, 8.235], [-5.779, -3.336, 8.235], [-3.852, -6.116, 8.235], [-1.926, -8.897, 8.235], [-6.742, -7.785, 8.235], [-4.816, -10.565, 8.235], [-5.297, -12.789, 6.978], [0.482, -9.453, 6.978], [-0.482, -2.224, 6.978], [1.445, -5.004, 6.978], [-2.408, -11.121, 6.978], [-3.371, -3.892, 6.978], [-1.445, -6.672, 6.978], [-6.26, -5.56, 6.978], [-4.334, -8.341, 6.978]]}}], "run_times": ["starting structure from the learned potential PET-MAD (152 atoms): 61 s on 16 vCPUs (AMD EPYC).", "r²SCAN+rVV10 relaxation in our DFT code (152 atoms): 355 s on 60 vCPUs (AMD EPYC).", "r²SCAN+rVV10 single point in our DFT code (152 atoms): 313 s on 60 vCPUs (AMD EPYC).", "r²SCAN+rVV10 single points on the whole and its two parts in our DFT code (152 atoms): 450 s on 60 vCPUs (AMD EPYC)."]}